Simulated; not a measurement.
{"solid": "CoSi", "about": "A candidate conductor for atomic layer deposition. It was relaxed from a database's structure, with no shaking. No other forms were searched, so this needn't be the lowest or the usual one.", "method": "Plane-wave PAW DFT, with no Hubbard U or spin–orbit coupling. rev-vdW-DF2 made the structures, and the other functionals are single points on those. Each energy had a search for lower electronic states, and is extrapolated to no smearing. optB88-vdW is close kin to rev-vdW-DF2, so their agreement shows little, and RPBE has no dispersion, which leaves layered and molecular crystals strained or unbound. Every functional's thermal terms come from rev-vdW-DF2's harmonic phonons (by phonopy), at a fixed volume, with no electronic, magnetic or configurational entropy. Melting, sublimation and other changes of phase are ignored.", "lab_check": "Against 26 measured enthalpies of formation of silicides and aluminides, the mean absolute error was 0.032 eV an atom (5.9% of the mean size) in rev-vdW-DF2, 0.046 (8.6%) in r²SCAN+rVV10, 0.049 (9.1%) in optB88-vdW and 0.026 (4.8%) in RPBE. In rev-vdW-DF2, 226 differences between them of over 0.1 eV an atom (0.29 on average) were 15% off, and 100% had the right sign. So rev-vdW-DF2 met our pass mark (0.07 eV an atom and 15%, with differences under 50% off and 85% right in sign). Other solids weren't checked.", "formation_in_eV_an_atom": {"from": "solid Co and solid Si", "static_energy": {"rev-vdW-DF2": -0.58, "r²SCAN+rVV10": -0.511, "optB88-vdW": -0.477, "RPBE": -0.552}, "agreement_on_that": "The methods agree on the sign, and range over 0.10 eV an atom, or 19% of their mean.", "enthalpy_at_298_K": {"rev-vdW-DF2": -0.58, "r²SCAN+rVV10": -0.511, "optB88-vdW": -0.477, "RPBE": -0.552}, "free_energy_at_200_°C": {"rev-vdW-DF2": -0.569, "r²SCAN+rVV10": -0.5, "optB88-vdW": -0.467, "RPBE": -0.541}, "free_energy_at_300_°C": {"rev-vdW-DF2": -0.567, "r²SCAN+rVV10": -0.498, "optB88-vdW": -0.465, "RPBE": -0.539}, "free_energy_at_400_°C": {"rev-vdW-DF2": -0.565, "r²SCAN+rVV10": -0.496, "optB88-vdW": -0.463, "RPBE": -0.537}}, "in_rev-vdW-DF2": {"space_group": "P2_13 (198)", "volume_in_Å³_an_atom": 10.79, "shortest_distances_in_Å": {"Co–Co": 2.718, "Co–Si": 2.313, "Si–Si": 2.736}, "structure": {"cell": {"a_Å": 4.419, "b_Å": 4.419, "c_Å": 4.419, "alpha": 90.0, "beta": 90.0, "gamma": 90.0}, "fractional_positions": "Co 0.3551 0.1449 0.8551; Co 0.1449 0.8551 0.3551; Co 0.8551 0.3551 0.1449; Co 0.6449 0.6449 0.6449; Si 0.6572 0.8428 0.1572; Si 0.8428 0.1572 0.6572; Si 0.1572 0.6572 0.8428; Si 0.3428 0.3428 0.3428"}, "phonons": {"atoms_in_the_supercell": 96, "highest_in_cm⁻¹_with_no_LO–TO_splitting": 441, "zero_point_energy_in_eV_an_atom": 0.051, "entropy_at_298_K_in_J/K_a_mole_of_formula_units": 42.5}}, "relaxed_in_each_other_functional": {"r²SCAN+rVV10": {"volume_changes_by_percent": -3.0}, "optB88-vdW": {"volume_changes_by_percent": 1.4}, "RPBE": {"volume_changes_by_percent": 2.7}}, "run_times": ["rev-vdW-DF2 relaxation of a crystal (8 atoms): 7 s on 16 vCPUs (AMD EPYC).", "rev-vdW-DF2 single point, with a search for lower electronic states (8 atoms): 11 s on 16 vCPUs (AMD EPYC).", "r²SCAN+rVV10 single point, with a search for lower electronic states (8 atoms): 17 s on 16 vCPUs (AMD EPYC).", "optB88-vdW single point, with a search for lower electronic states (8 atoms): 9 s on 16 vCPUs (AMD EPYC).", "RPBE single point, with a search for lower electronic states (8 atoms): 10 s on 16 vCPUs (AMD EPYC).", "rev-vdW-DF2 forces for phonopy's finite displacements, in the DFT code (96 atoms): 2,265 s on 16 vCPUs (AMD EPYC).", "r²SCAN+rVV10 relaxation of a crystal (8 atoms): 7 s on 16 vCPUs (AMD EPYC).", "optB88-vdW relaxation of a crystal (8 atoms): 7 s on 16 vCPUs (AMD EPYC).", "RPBE relaxation of a crystal (8 atoms): 8 s on 16 vCPUs (AMD EPYC)."]}